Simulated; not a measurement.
{"title": "SiHCl* → SiH* + Cl*, bridging the two atoms of one dimer (Si and Si) on Si₀.₅Ge₀.₅(001)-2×1, strained to the lattice of Si (−2.0%)", "sort": "decomposition of an adsorbed fragment", "process": "epitaxy on Si₀.₅Ge₀.₅ from the vapour, or its doping, pretreatment or contamination", "equation": "SiHCl* → SiH* + Cl*", "surface": "Si₀.₅Ge₀.₅(001)-2×1, strained to the lattice of Si (−2.0%): rows of dimers, eight to a cell. It is clean but for the reacting site. The site is the two atoms of one dimer (Si and Si), which the group bridges. In the equation, * marks a group on the surface.", "series": [{"series": "decomposition of an adsorbed fragment, as the reaction changes (crystal: Si₀.₅Ge₀.₅; face: (001)-2×1; cover of the other sites: none; strain: that of growth on Si; bridging the two atoms of one dimer (Si and Si))", "what_changes": "the reaction", "here": "SiHCl* → SiH* + Cl*"}, {"series": "decomposition of an adsorbed fragment, as the crystal changes (reaction: SiHCl* → SiH* + Cl*; face: (001)-2×1; cover of the other sites: none; strain: that of growth on Si; bridging the two atoms of one dimer (Si and Si))", "what_changes": "the crystal", "here": "Si₀.₅Ge₀.₅"}, {"series": "decomposition of an adsorbed fragment, as the site changes (reaction: SiHCl* → SiH* + Cl*; crystal: Si₀.₅Ge₀.₅; face: (001)-2×1; cover of the other sites: none; strain: that of growth on Si)", "what_changes": "the site", "here": "bridging the two atoms of one dimer (Si and Si)"}], "method": {"slab": "The slab has 7 atomic layers, and was built, before its strain, at the weighted mean of the r²SCAN+rVV10 lattice constants of Si and Ge. Its atoms are in one fixed random arrangement, apart from the site's, and other arrangements would give other values. Its lowest two layers are held, as is the underside's ending of H. The top's reconstruction and cover were chosen, and weren't tested against others. For this record DFT relaxed all but the 64 held atoms of the slab's 147 (Ge₅₅Si₅₈H₃₃Cl), in a periodic cell of 15.37 by 15.37 Å at 90° (2.36 nm²) that is 25 Å high.", "dft": "Plane-wave PAW DFT in our DFT code, with a cutoff of 510 eV (around which the plane waves fade out), the single k-point (0.25, 0.25), Gaussian smearing of 0.02 eV and a dipole correction. Structures were converged on r²SCAN+rVV10's own forces, to 0.03 eV/Å unless a doubt says otherwise, by our optimiser, in which a learned potential only chooses the next point. Each energy is then a single point with a search for lower electronic states, magnetic ones included. The values in HSE06-D3(BJ), rev-vdW-DF2 and RPBE are such single points on r²SCAN+rVV10's structures, and not those methods' own minima or saddles. RPBE has no dispersion term, so can put a state that dispersion binds, as it does a large adsorbed molecule, far too high.", "search": "Paths were searched with the potential PET-MAD (PET-MAD-S 1.6, learned from r²SCAN without spin), with D3(BJ) added. From 4 choices of reacting atoms it relaxed 99 poses with the bonds half made, tried to climb from 7 of them to saddles, and drove the bonds from 10 other starts, and found 9 paths, repeats included. The choices were of these sorts: the group's Cl moves to a surface Ge atom that is two bonds from its site; the group's Cl moves to a surface Si atom that is two bonds from its site. 2 of the lowest paths were then tried in DFT. The record gives one that runs downhill from the gas if there is one, and otherwise the lowest, preferring those without side reactions. Each saddle has a negative curvature in DFT, and was followed down on both sides. A lower path, or another reaction altogether, may exist.", "zero_point_terms": "They are harmonic, from the vibrations of 9 atoms at and around the reacting bonds, with all the others held. Each is for r²SCAN+rVV10's own states, and needn't suit a method whose value is between others.", "warnings": "The optimiser's points go through the program's interface for dynamics, which can warn of a trajectory's energy whenever the search jumps to an unrelated structure. A real change of electronic state at a given structure shows against its single point, and is then listed as a doubt."}, "known_errors": ["This sort of step missed our check against measurements. Against a barrier that we estimated from the measured lifetime of SiH₃ on Si(001) and an assumed prefactor, with zero-point terms added and the lowest of our mechanisms, r²SCAN+rVV10 was 0.34 eV too low (36% of its size). On the same structures the error was 0.34 eV (37%) in HSE06-D3(BJ), 0.53 eV (56%) in rev-vdW-DF2, 0.40 eV (43%) in RPBE.", "In 94 random steps of this kind, a second search with two to four times the tries found a path more than 0.1 eV lower, or one with no barrier, in 6, where barriers averaged 1.0 eV. Six slower ones hadn't ended, and neither search can find a mechanism that wasn't among its routes.", "On our structures, mostly of non-metals, VASP's single points repeated 133 of r²SCAN+rVV10's barriers to 0.008 eV on average (1% of their mean size), and 159 reaction energies to 0.012 eV (1%). A finer k-mesh moved such values by under 0.01 eV on average (under 1%), and by 0.17 eV at most.", "Energies are electronic ones, extrapolated to no smearing, with no zero-point, thermal or entropy terms and no spin–orbit coupling. They hold for this slab and coverage, and the slab's size wasn't varied for this case."], "reacting_bonds": {"site_and_mechanism": "the group's Cl moves to a surface Si atom that is two bonds from its site", "bonds_to_form": ["Cl146–Si15"], "bonds_to_break": ["Si145–Cl146"]}, "outcome": "One saddle was found on the path.", "values": [{"quantity": "barrier", "definition": "The energy of the saddle less that of the surface before the step.", "eV": {"r²SCAN+rVV10": 0.66, "HSE06-D3(BJ)": 0.76, "rev-vdW-DF2": 0.47, "RPBE": 0.63}, "agreement": "The slab's 3 methods with dispersion span 0.29 eV, or 44% of r²SCAN+rVV10's value.", "zero_point_term_to_add_eV": {"r²SCAN+rVV10": -0.03}}, {"quantity": "reverse barrier", "definition": "The energy of the saddle less that of the path's end.", "eV": {"r²SCAN+rVV10": 0.65, "HSE06-D3(BJ)": 0.66, "rev-vdW-DF2": 0.51, "RPBE": 0.59}, "agreement": "The slab's 3 methods with dispersion span 0.15 eV, or 23% of r²SCAN+rVV10's value.", "zero_point_term_to_add_eV": {"r²SCAN+rVV10": -0.02}}, {"quantity": "reaction energy", "definition": "The energy of the path's end less that of the surface before the step. It's negative where the step releases energy. The product is the minimum in which this path ends, and may not be the lowest.", "eV": {"r²SCAN+rVV10": 0.01, "HSE06-D3(BJ)": 0.1, "rev-vdW-DF2": -0.05, "RPBE": 0.05}, "agreement": "The slab's 3 methods with dispersion disagree on the sign, and span 0.15 eV.", "zero_point_term_to_add_eV": {"r²SCAN+rVV10": -0.01}}], "rate_constants": {"about": "log₁₀ of rates in s⁻¹ over one saddle at one site, by harmonic transition-state theory. Each takes its method's energies, and r²SCAN+rVV10's quantum vibrations of the atoms that the zero-point terms cover, with those under 50 cm⁻¹ raised to that. The spread is that of the methods with dispersion. It isn't the whole error, since tunnelling, other paths, anharmonic motion and the other atoms' entropy are left out. None is given where a barrier is too low for the theory, or from a molecule that the method binds by under 3kT. They haven't been checked against measurements, and aren't rates of growth or etching.", "tables": [{"of": "From the surface before the step over the saddle.", "rates": [{"celsius": 400, "log10_per_second": {"r²SCAN+rVV10": 7.8, "HSE06-D3(BJ)": 7.0, "rev-vdW-DF2": 9.2, "RPBE": 8.0}, "spread_in_decades": 2.2}, {"celsius": 600, "log10_per_second": {"r²SCAN+rVV10": 8.9, "HSE06-D3(BJ)": 8.3, "rev-vdW-DF2": 10.0, "RPBE": 9.0}, "spread_in_decades": 1.7}, {"celsius": 800, "log10_per_second": {"r²SCAN+rVV10": 9.6, "HSE06-D3(BJ)": 9.1, "rev-vdW-DF2": 10.5, "RPBE": 9.7}, "spread_in_decades": 1.4}, {"celsius": 1000, "log10_per_second": {"r²SCAN+rVV10": 10.1, "HSE06-D3(BJ)": 9.7, "rev-vdW-DF2": 10.8, "RPBE": 10.2}, "spread_in_decades": 1.1}]}, {"of": "Backwards from the path's end over the saddle.", "rates": [{"celsius": 400, "log10_per_second": {"r²SCAN+rVV10": 8.0, "HSE06-D3(BJ)": 7.9, "rev-vdW-DF2": 9.0, "RPBE": 8.4}, "spread_in_decades": 1.1}, {"celsius": 600, "log10_per_second": {"r²SCAN+rVV10": 9.1, "HSE06-D3(BJ)": 9.0, "rev-vdW-DF2": 9.8, "RPBE": 9.4}, "spread_in_decades": 0.8}, {"celsius": 800, "log10_per_second": {"r²SCAN+rVV10": 9.8, "HSE06-D3(BJ)": 9.7, "rev-vdW-DF2": 10.4, "RPBE": 10.1}, "spread_in_decades": 0.7}, {"celsius": 1000, "log10_per_second": {"r²SCAN+rVV10": 10.2, "HSE06-D3(BJ)": 10.2, "rev-vdW-DF2": 10.8, "RPBE": 10.5}, "spread_in_decades": 0.6}]}]}, "notes": ["A separate search over sites and conformers found no product of this equation alone that lies more than 0.05 eV below this path's.", "Some of this surface's bare mixed dimers have Si up, as a row's tilts were started alternating. ", "HSE06-D3(BJ)'s values are less sure, since the program warned of the surface before the step, the saddle and the path's end (dispersion reference change)."], "states": {"about": "All of these are r²SCAN+rVV10's, unless a key names another method. An atom's number is its place in the cell, and a bonded neighbour is any atom within about 1.3 times the sum of the covalent radii, which at a saddle can be a mere contact. Energies count from the surface before the step, with any arriving gas far away. An imaginary wavenumber is from DFT's curvature along a direction that the optimiser's model gave, so its size is a lower limit. Stiff vibrations are the harmonic ones above 1300 cm⁻¹, of the atoms around the reacting bonds alone. Bader's charges are left out where their basins were doubtful, and on a slab with covalent bonds between like atoms, where their signs can mislead. Löwdin's are on another scale, and are too positive by the electrons that their orbitals miss, as their mean shows. A slab's gap and edges are those of the whole thin slab at its k-points, surface states and underside included, so they aren't the material's own. Those points omit Γ, so they can overstate even the slab's gap, and serve only to compare states. The dipole is the whole cell's, and is positive where its positive end is on top.", "in_order": [{"state": "the surface before the step", "is": "a minimum", "energy_eV": 0.0, "lengths_Å": {"Cl146–Si15": 3.96, "Si145–Cl146": 2.05}, "stiff_vibrations_per_cm": [2194], "bonded_neighbours_Å": {"Si15": "Si31 2.38, Si27 2.38, Ge16 2.39", "Si145": "H147 1.48, Cl146 2.05, Si12 2.31, Si11 2.32", "Cl146": "Si145 2.05"}, "loewdin_charges_e": {"Si15": -0.1, "Si145": 0.54, "Cl146": -0.21, "mean of all atoms": 0.04}, "gap_eV": {"r²SCAN+rVV10": 0.81, "HSE06-D3(BJ)": 1.2}, "band_edges_from_the_vacuum_eV": {"r²SCAN+rVV10": {"highest_filled": -5.27, "lowest_empty": -4.46}, "HSE06-D3(BJ)": {"highest_filled": -5.42, "lowest_empty": -4.23}}, "dipole_e_Å": -0.22}, {"state": "the path's start", "is": "a minimum", "energy_eV": 0.0, "lengths_Å": {"Cl146–Si15": 4.25, "Si145–Cl146": 2.06}}, {"state": "the saddle", "is": "a saddle", "energy_eV": 0.66, "lengths_Å": {"Cl146–Si15": 2.22, "Si145–Cl146": 2.6}, "angles_deg": {"Si145–Cl146–Si15": 88}, "imaginary_wavenumber_per_cm": 111, "stiff_vibrations_per_cm": [2133], "bonded_neighbours_Å": {"Si15": "Cl146 2.22, Si27 2.33, Si31 2.34, Ge16 2.44", "Si145": "H147 1.50, Si11 2.31, Si12 2.40, Cl146 2.60", "Cl146": "Si15 2.22, Si145 2.60"}, "loewdin_charges_e": {"Si15": 0.32, "Si145": 0.36, "Cl146": -0.15, "mean of all atoms": 0.04}, "gap_eV": {"r²SCAN+rVV10": 0.57, "HSE06-D3(BJ)": 0.86}, "dipole_e_Å": -0.1}, {"state": "the path's end", "is": "a minimum", "energy_eV": 0.01, "lengths_Å": {"Cl146–Si15": 2.09, "Si145–Cl146": 3.73}, "stiff_vibrations_per_cm": [2134], "bonded_neighbours_Å": {"Si15": "Cl146 2.09, Si31 2.31, Si27 2.31, Ge16 2.42", "Si145": "H147 1.50, Si12 2.31, Si11 2.44, Ge16 2.58", "Cl146": "Si15 2.09"}, "loewdin_charges_e": {"Si15": 0.39, "Si145": 0.28, "Cl146": -0.25, "mean of all atoms": 0.04}, "gap_eV": {"r²SCAN+rVV10": 0.75, "HSE06-D3(BJ)": 1.12}, "dipole_e_Å": -0.19, "other_bonds_since_the_reactants": "Ge16–Si145 formed"}]}, "structures": {"about": "Positions in Å of the reacting groups and the atoms that hold them, with the vacuum along +z. The slab is periodic in its plane, so two bonded atoms may be printed a cell apart. The minima and saddles are r²SCAN+rVV10's.", "the path's start": "Si11 8.40 7.71 15.22; Si12 10.84 7.78 15.23; Si15 8.88 11.55 14.87; Ge16 11.14 11.63 15.69; Si27 7.84 9.64 14.05; Si31 7.82 13.43 14.01; Si145 9.62 7.74 17.19; Cl146 9.54 9.37 18.45; H147 9.64 6.49 17.98", "the saddle": "Si11 8.37 7.78 15.17; Si12 10.76 7.91 15.17; Si15 8.64 11.44 15.14; Ge16 11.04 11.48 15.58; Si27 7.86 9.64 13.88; Si31 7.80 13.37 14.10; Si145 9.42 8.76 16.98; Cl146 7.97 10.90 17.18; H147 9.28 8.40 18.42", "the path's end": "Si11 8.60 8.00 15.32; Si12 10.97 7.81 15.09; Si15 8.29 11.54 15.12; Ge16 10.67 11.23 15.45; Si27 7.81 9.65 13.88; Si31 7.79 13.47 13.95; Si145 10.17 9.11 16.83; Cl146 7.33 11.52 16.97; H147 10.18 8.94 18.31"}, "run_times": ["relaxations with the learned potential PET-MAD and D3(BJ) (147 atoms): 51 s on 8 vCPUs (AMD EPYC).", "r²SCAN+rVV10 relaxation in our DFT code, with the learned potential PET-MAD choosing the steps, 13 runs (147 to 149 atoms): 68 to 1,058 s each on 16 vCPUs (AMD EPYC, Intel Xeon).", "r²SCAN+rVV10 single point in our DFT code, with a search for lower electronic states, 15 runs (147 atoms): 137 to 631 s each on 16 vCPUs (AMD EPYC, Intel Xeon, Intel Xeon 6975P-C).", "search for the step's paths with the learned potential PET-MAD and D3(BJ) (147 atoms): 1,451 s on 16 vCPUs (AMD EPYC).", "r²SCAN+rVV10 search for saddles and their ends in our DFT code, with the learned potential PET-MAD choosing the steps (147 atoms): 948 s on 16 vCPUs (AMD EPYC).", "rev-vdW-DF2 single point in our DFT code, with a search for lower electronic states (147 atoms): 168 s on 16 vCPUs (AMD EPYC).", "RPBE single point in our DFT code, with a search for lower electronic states (147 atoms): 87 s on 16 vCPUs (AMD EPYC).", "HSE06-D3(BJ) single point in our DFT code, with a search for lower electronic states (147 atoms): 32 s on one H100.", "rev-vdW-DF2 single points on 2 structures in our DFT code, with a search for lower electronic states (147 atoms): 379 s on 16 vCPUs (AMD EPYC).", "RPBE single points on 2 structures in our DFT code, with a search for lower electronic states (147 atoms): 161 s on 16 vCPUs (AMD EPYC).", "HSE06-D3(BJ) single points on 2 structures in our DFT code, with a search for lower electronic states (147 atoms): 61 s on one H100.", "r²SCAN+rVV10 force constants by finite differences in our DFT code, 3 runs (147 atoms): 1,055 to 1,404 s each on 16 vCPUs (AMD EPYC, Intel Xeon).", "search for the lowest product with the learned potential PET-MAD and D3(BJ) (147 atoms): 348 s on 16 vCPUs (Intel Xeon)."]}